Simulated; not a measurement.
{"reaction": "[RuOF₅]⁻ + 2 H⁺ + 2 e⁻ ⇌ [RuF₅(H₂O)]⁻", "what": "Reduction of Ru(VI) with 5 × fluoride, at a net charge of −1, to Ru(IV), with a proton for each electron", "ligand": {"name": "fluoride", "as_a_neutral_molecule": "HF", "SMILES_without_its_movable_protons,_and_with_its_donors_numbered": "[F-:1]"}, "about": "An equilibrium in water at 25 °C and infinite dilution, of the sort that decides what wet etches, cleans and polishes dissolve and keep in solution. A complex here has one central atom, and is given in its lowest form found, with whatever number of bound waters that has. Ions and ligands are crossed to fill series, so many of these species would really precipitate, polymerise or react further, or form too slowly to be seen, and none of that is considered.", "series": ["Reduction of M(VI) with 5 × fluoride, at a net charge of −1, to M(IV), with a proton for each electron", "Reduction of Ru(VI) with 5 × L, at a net charge of −1, to Ru(IV), with a proton for each electron", "Reduction of Ru(VI) with n × fluoride, at a net charge of −1, to Ru(IV), with a proton for each electron", "Reduction of Ru(VI) with 5 × fluoride, at a net charge of q, to Ru(IV), with a proton for each electron"], "method": {"solvent": "There are two models of the water, both inside a continuum. The fuller one gives each solute 12 explicit outer waters, beyond any that are bound to its centre. The other has no outer waters. The continuum has no hydrogen bonds, and hydrates small or highly charged ions too weakly, so without outer waters a reaction that neutralises charge is often too favourable by many powers of ten.", "structures": "The learned potential OrbMol-v2, with a cheap continuum and corrections from DFT, searched the number of bound waters, the donors, the protons' places, the shape and the conformation. The lowest forms were then relaxed in B3LYP-D4 by PySCF, in C-PCM water with SMD's radii, with def2-SVP on H to F, def2-TZVP on heavier atoms (less the main groups' f functions), and diffuse functions on N, chalcogens and halogens. They were ranked by their free energy in ωB97M-V, the main method, less 8 kJ/mol for each bound water, which is our estimate of its gain from outer waters. The lowest was given outer waters, as were any close second and any likely form with one or two more bound waters, which may last only among outer ones. The lowest of those was then taken, by that method and the potential's vibrations, or by DFT's own where those were in doubt. It's used in every method. The model with no outer waters uses the form from which that cluster was begun, which needn't be its own lowest. Except under its clusters, a species is described below as it is with no outer waters.", "outer_waters": "The learned potential searched about 250 arrangements of the outer waters on that form, and B3LYP-D4 relaxed the whole of the likeliest cluster in which the solute keeps its protons and ligands. Its vibrations are from one-sided differences of DFT's forces, less the potential's estimate of their anharmonic error. A solute X has the chemical potential of X(H₂O)₁₂, less that of (H₂O)₁₂ at a twelfth of the liquid's concentration. One minimum so stands for the liquid's many arrangements. Bound waters may come off as it relaxes, which leaves more than 12 outer ones, and those further ones are subtracted at water's own chemical potential. The solute's conformation isn't searched again among the waters, so it may keep an inner hydrogen bond that they would really open. A free ligand, or an ion with only water's ligands, usually has the mean of two or three independent searches. Any CCSD(T) value with outer waters is ωB97M-V's, plus what CCSD(T) changes in the reaction without them, in which each proton is for this counted as H₃O⁺ less H₂O. There is none if a species has another form among the waters.", "free_energies": "All methods share the terms for nuclear motion: a rigid rotor with B3LYP-D4's unscaled harmonic vibrations, from differences of its forces, with Grimme's free-rotor entropy for modes under about 100 cm⁻¹. Small imaginary wavenumbers, which waters' nearly free turns often give, count as real. The terms include the spin's multiplicity and the symmetry number, which for a complex and its clusters is that of its donors on the nearest ideal polyhedron, halved if it's chiral and its ligand isn't. A linear complex has the whole molecule's, if that is larger. Other forms, conformers and orbital degeneracy aren't counted. Solutes are at 1 mol/L, and water is the pure liquid.", "stand_ins": "So it searched again, with a closed-shell element standing in for the centre, for the forms and outer waters of [RuOF₅]⁻, and for the forms and outer waters of [RuF₅(H₂O)]⁻. DFT relaxed both results with the real element, and the second was taken if it was clearly lower or a new form.", "energies": "Final energies are single points by PySCF, in the def2-TZVPD basis with density fitting, in SMD's continuum of water at 25 °C, with SMD18's radii for Br and I and at least 2 Å for each metal. Elements past Kr have def2's scalar-relativistic core potentials, and there is no other relativity, no spin–orbit coupling and no counterpoise correction. The second continuum is C-PCM, with 1.2 times the van der Waals radii (1.32 Å for H, and at least 2.4 Å for metals) and no surface tensions. The values in a vacuum are on the same structures. There most ions with two or more negative charges don't bind their last electrons, which only the basis holds in. Open shells are unrestricted. Several fillings of the centre's open shell were tried where its levels lie close.", "water": "With outer waters, a water molecule's chemical potential is the step from (H₂O)₁₂ to (H₂O)₁₃, by the means of about 16 searches of each. Without them, it's that of one molecule in the continuum, at 55.34 mol/L.", "electrons": "The electron is at the standard hydrogen electrode, with H₂ gas at 1 bar calculated in the same method.", "properties": "Charges, spins and Wiberg's bond orders are of ωB97M-V's orbitals in SMD, in intrinsic atomic orbitals that are built on the free atoms' Hartree–Fock orbitals. The frontier levels are that calculation's too, where the lowest empty one is often a diffuse state, and the dipole is about the centre of mass.", "tests": "Of 464 species that were searched again with twice the starts, 13 came out over 14 kJ/mol lower with outer waters, which is 2.5 powers of ten in a constant, and 13 as much higher. The largest fall was 25 kJ/mol. Of 925 searches of outer waters on ions that had several, 1 ended over 25 kJ/mol above their middle one, or the lower of two. Such a stray is left out, but wouldn't be noticed in a complex with a ligand, which nearly always has only one. In 189 reactions with no outer waters, ωB97M-V/def2-QZVPPD was 2.9 kJ/mol from the main method on average (4.2% of their free energies' mean size). In 189 reactions with no outer waters, ωB97M-V by Psi4 was 0.9 kJ/mol from the main method on average (1.3% of their free energies' mean size).", "runs": "The runs below include those on rival forms, whose warnings needn't apply to the forms that are used."}, "doubts": ["Some of these results are doubtful; see the notes after them."], "results": [{"model": "with 12 outer waters", "equation": "[RuOF₅]⁻ + 2 H⁺ + 2 e⁻ ⇌ [RuF₅(H₂O)]⁻", "known_error": "Against 76 potentials that were measured, or follow from measured constants, ωB97M-V's values with 12 outer waters were 0.20 V off on average (34% of their mean size), with a mean error of +0.12. The other methods' average misses were: PBE0-D3(BJ) 0.19, r²SCAN-D4 0.31, CCSD(T) 0.08 (on 12). Between like-charged cases that differ only in the ion or the ligand, the 104 changes were off by 35% of their measured mean size, and 96% of the 83 of 0.2 V or more had the right sign. Within one oxidation state, the 46 changes were off by 14% of their measured mean size, and 100% of the 35 of 0.2 V or more had the right sign. The check of ωB97M-V, whose marks were 0.3 V, 50% and 85%, was passed. For the 6 with this case's charges, the mean error was +0.17, with a standard deviation of 0.39. Too few have this ion or this ligand to give an error for those.", "scatter": "Independent searches of one solute's outer waters scatter by about 6 kJ/mol, which here is a standard deviation of about 0.04 in the value.", "standard potential against the hydrogen electrode, in V": {"ωB97M-V": 2.17, "PBE0-D3(BJ)": 2.04, "r²SCAN-D4": 1.6}, "agreement": "The 3 methods agree in sign, and span 0.57, or 26% of ωB97M-V's value. They share the structures and the model of the water, whose errors aren't in that spread."}, {"model": "with no outer waters", "equation": "[RuOF₅]⁻ + 2 H⁺ + 2 e⁻ ⇌ [RuF₅(H₂O)]⁻", "known_error": "Against 76 potentials that were measured, or follow from measured constants, ωB97M-V's values with no outer waters were 0.47 V off on average (83% of their mean size), with a mean error of +0.43. The other methods' average misses were: PBE0-D3(BJ) 0.36, r²SCAN-D4 0.27, LC-ωPBE-D3(BJ) 0.44, CCSD(T) 0.29 (on 12). Between like-charged cases that differ only in the ion or the ligand, the 104 changes were off by 29% of their measured mean size, and 99% of the 83 of 0.2 V or more had the right sign. Within one oxidation state, the 46 changes were off by 18% of their measured mean size, and 100% of the 35 of 0.2 V or more had the right sign. The check of ωB97M-V, whose marks were 0.3 V, 50% and 85%, was missed. For the 6 with this case's charges, the mean error was +0.29, with a standard deviation of 0.45. Too few have this ion or this ligand to give an error for those.", "standard potential against the hydrogen electrode, in V": {"ωB97M-V": 1.89, "PBE0-D3(BJ)": 1.72, "r²SCAN-D4": 1.29, "LC-ωPBE-D3(BJ)": 1.93}, "agreement": "The 4 methods agree in sign, and span 0.64, or 34% of ωB97M-V's value. They share the structures and the model of the water, whose errors aren't in that spread.", "in_another_continuum": {"ωB97M-V in C-PCM": 1.85}}], "change_per_unit_of_pH_V": -0.059, "free_energy's_parts_kJ_per_mol, with H₂ as the reductant": {"ωB97M-V energy in a vacuum": -328.4, "ωB97M-V SMD solvation": -91.4, "B3LYP-D4 nuclear motion, with spin and symmetry": 55.9, "total with no outer waters": -363.9, "ωB97M-V change to the model with outer waters": -54.2, "total with 12 outer waters": -418.1}, "species": [{"species": "[RuOF₅]⁻", "spin": "singlet", "spins_tried": ["triplet", "singlet"], "coordination_number": 6, "shape": "octahedral", "opposite_each_other": ["F and F", "F and F", "F and O"], "bonds_to_the_centre": [{"donor": "F", "B3LYP-D4_lengths_Å": [1.912, 1.913, 1.913, 1.914, 1.916], "ωB97M-V_bond_orders": [0.5, 0.5, 0.5, 0.5, 0.47]}, {"donor": "O", "B3LYP-D4_lengths_Å": [1.622], "ωB97M-V_bond_orders": [1.98]}], "ωB97M-V_charges_e": {"Ru": 2.1, "F, on average": -0.58, "O": -0.19}, "ωB97M-V_levels_eV": {"highest filled": -11.279, "lowest empty": -3.156}, "ωB97M-V_dipole_D": 4.79, "ωB97M-V_SMD_solvation_energy_kJ_per_mol": -219.7, "B3LYP-D4_zero_point_energy_kJ_per_mol": 35.1, "symmetry_number": 4, "searched": {"relaxations by the learned potential": 704, "constitutions ranked by DFT": 9, "forms that DFT began to relax": 23}, "other_forms": [{"form": "[RuOF₅]⁻", "spin": "triplet", "shape": "octahedral", "donors": {"F": 5, "O": 1}, "free_energy_above_it_with_no_outer_waters_kJ_per_mol": {"ωB97M-V": 9.8, "PBE0-D3(BJ)": -8.1, "r²SCAN-D4": -16.1, "LC-ωPBE-D3(BJ)": -3.9}}], "B3LYP-D4_harmonic_wavenumbers_cm⁻¹": "112 117 186 212 258 290 292 307 308 478 533 572 573 590 1047", "B3LYP-D4_atoms_Å": "Ru 0.000 0.000 0.000; F -1.096 -0.736 1.388; F 1.266 0.207 1.419; F 0.569 -1.815 -0.204; F -0.821 1.644 0.528; F -1.524 -0.378 -1.094; O 0.928 0.617 -1.178", "forms_compared_with_outer_waters": {"about": "Each is from its own search, and as DFT left it. Their free energies are by ωB97M-V and the learned potential's vibrations, and are unsure by about 10 kJ/mol. ", "forms": [{"form": "[RuOF₅]⁻", "spin": "singlet", "shape": "octahedral", "donors": {"F": 5, "O": 1}, "free_energy_kJ_per_mol": 0}, {"form": "[RuOF₅]⁻", "spin": "triplet", "shape": "octahedral", "donors": {"F": 5, "O": 1}, "free_energy_kJ_per_mol": 31}]}, "its_clusters_with_outer_waters": [{"hydrogen_bonds_given_to_the_outer_waters": 0, "hydrogen_bonds_taken_from_them": 4, "ωB97M-V_charge_on_them_e": -0.12, "B3LYP-D4_bonds_to_the_centre_Å": {"F": [1.902, 1.906, 1.914, 1.928, 1.933], "O": [1.62]}, "ωB97M-V_chemical_potential_less_that_with_no_outer_waters_kJ_per_mol": 27.9}], "the_first_cluster's_B3LYP-D4_atoms_Å": "Ru 0.000 0.000 0.000; F 0.630 0.857 1.582; F 1.594 0.752 -0.746; F 1.033 -1.502 0.642; F -0.913 1.670 -0.313; F -1.441 -0.543 1.116; O -0.491 -0.721 -1.365; O -0.177 -3.252 2.466; H 0.275 -2.640 1.852; H 0.461 -3.965 2.622; O -3.394 -1.517 -1.486; H -3.680 -1.583 -0.539; H -2.812 -2.302 -1.613; O -8.969 -1.496 1.152; H -8.216 -1.924 0.682; H -9.615 -1.304 0.456; O -2.435 -4.072 1.189; H -2.686 -4.945 1.525; H -1.616 -3.816 1.689; O -6.784 -2.701 -0.070; H -6.565 -2.313 -0.955; H -6.921 -3.647 -0.231; O -5.952 -1.474 -2.378; H -6.098 -1.929 -3.222; H -4.982 -1.569 -2.186; O -1.805 -3.777 -1.450; H -2.038 -3.985 -0.510; H -2.101 -4.541 -1.967; O 0.956 -3.389 -1.510; H -0.017 -3.538 -1.500; H 1.123 -2.849 -0.718; O -4.305 -1.994 1.054; H -5.178 -2.344 0.770; H -3.729 -2.778 1.192; O 0.527 4.099 -0.319; H 0.022 3.265 -0.317; H -0.094 4.759 0.024; O -2.798 0.996 -2.359; H -2.929 0.075 -2.024; H -2.278 1.435 -1.665; O -5.588 1.370 -2.573; H -4.610 1.360 -2.481; H -5.829 0.421 -2.536"}, {"species": "[RuF₅(H₂O)]⁻", "spin": "triplet", "spins_tried": ["triplet", "singlet"], "ωB97M-V_⟨S²⟩": 2.008, "coordination_number": 6, "shape": "octahedral", "opposite_each_other": ["F and F", "F and F", "F and H₂O"], "bonds_to_the_centre": [{"donor": "F", "B3LYP-D4_lengths_Å": [1.891, 1.892, 1.925, 1.952, 1.953], "ωB97M-V_bond_orders": [0.59, 0.58, 0.53, 0.47, 0.47]}, {"donor": "H₂O", "B3LYP-D4_lengths_Å": [2.074], "ωB97M-V_bond_orders": [0.33]}], "ωB97M-V_charges_e": {"Ru": 1.91, "F, on average": -0.62, "H₂O": 0.22}, "ωB97M-V_spin_on_the_centre": 1.68, "most_positive_proton": {"on": "O", "ωB97M-V_charge_e": 0.452, "B3LYP-D4_bond_length_Å": 0.974}, "ωB97M-V_levels_eV": {"highest filled": -9.724, "lowest empty": -1.337}, "ωB97M-V_dipole_D": 9.78, "ωB97M-V_SMD_solvation_energy_kJ_per_mol": -311.1, "B3LYP-D4_zero_point_energy_kJ_per_mol": 92.8, "symmetry_number": 4, "searched": {"relaxations by the learned potential": 704, "constitutions ranked by DFT": 17, "forms that DFT began to relax": 25}, "B3LYP-D4_harmonic_wavenumbers_cm⁻¹": "131 155 171 192 203 210 223 231 254 258 408 503 522 524 540 568 586 782 1580 3703 3777", "B3LYP-D4_atoms_Å": "Ru 0.000 0.000 0.000; F 0.864 -0.236 1.667; F 0.186 -1.873 -0.404; F 1.721 0.364 -0.847; F -0.871 0.307 -1.650; F -1.722 -0.352 0.851; O -0.210 2.022 0.408; H 0.613 2.523 0.556; H -0.820 2.253 1.132", "its_clusters_with_outer_waters": [{"hydrogen_bonds_given_to_the_outer_waters": 2, "hydrogen_bonds_taken_from_them": 6, "ωB97M-V_charge_on_them_e": -0.03, "B3LYP-D4_bonds_to_the_centre_Å": {"F": [1.908, 1.911, 1.939, 1.954, 1.959], "H₂O": [1.987]}, "ωB97M-V_chemical_potential_less_that_with_no_outer_waters_kJ_per_mol": -26.3}], "the_first_cluster's_B3LYP-D4_atoms_Å": "Ru 0.000 0.000 0.000; F 0.953 -0.897 1.389; F -0.127 -1.691 -0.970; F 1.658 0.362 -0.936; F -0.952 0.873 -1.408; F -1.666 -0.411 0.945; O 0.080 1.710 1.008; H 0.935 2.199 1.220; H -0.743 2.319 1.058; O 2.330 2.850 1.702; H 2.208 3.570 2.339; H 2.609 2.051 2.233; O 2.575 2.921 -1.107; H 2.358 1.966 -1.139; H 2.599 3.095 -0.144; O -2.631 -2.417 -1.776; H -1.724 -2.184 -1.481; H -2.602 -3.374 -1.920; O -1.582 0.314 3.687; H -1.585 0.084 2.738; H -1.898 1.248 3.730; O 0.036 3.413 -2.125; H 0.949 3.345 -1.754; H -0.360 2.541 -1.935; O -2.005 3.188 1.140; H -1.908 3.936 0.497; H -2.723 2.596 0.798; O 2.764 0.531 2.975; H 2.293 -0.034 2.333; H 2.129 0.571 3.734; O -3.744 1.264 0.331; H -3.098 0.560 0.547; H -4.484 1.125 0.941; O -2.377 2.971 3.839; H -1.702 3.467 4.327; H -2.233 3.207 2.892; O -3.991 5.386 -2.080; H -3.107 5.306 -1.651; H -3.796 5.615 -3.001; O -1.570 5.072 -0.764; H -1.095 5.876 -0.504; H -0.917 4.522 -1.284; O 0.841 0.625 4.924; H -0.019 0.464 4.456; H 0.913 -0.093 5.571"}], "notes_on_the_results": {"doubts": ["[RuOF₅]⁻: Its closed shell is unstable: letting the spins polarise lowers PBE0's energy by 0.02 eV in a small basis, but the energies are the closed shell's.", "[RuOF₅]⁻: In a cluster with outer waters: Its closed shell is unstable: letting the spins polarise lowers PBE0's energy by 0.01 eV in a small basis, but the energies are the closed shell's."]}, "run_times": ["a search by a learned potential (OrbMol-v2, with a cheap continuum), with single points and forces by B3LYP-D4 in C-PCM water in PySCF, 4 runs (10 to 12 atoms): 98 to 202 s each on 8 vCPUs (AMD EPYC, Intel Xeon).", "relaxation of the likeliest forms by B3LYP-D4 in C-PCM water, in PySCF, 7 runs (9 to 12 atoms): 152 to 851 s each on 8 vCPUs (AMD EPYC, Intel Xeon).", "a search by a learned potential (OrbMol-v2, with a cheap continuum and a closed-shell stand-in for the centre), with single points and forces by B3LYP-D4 in C-PCM water in PySCF, 4 runs (9 to 10 atoms): 93 to 136 s each on 8 vCPUs (AMD EPYC, Intel Xeon).", "a search by a learned potential (OrbMol-v2, with a cheap continuum), with single points by B3LYP-D4 in C-PCM water in PySCF (3 atoms): 18 s on 8 vCPUs (AMD EPYC).", "relaxation of the likeliest forms by B3LYP-D4 in C-PCM water, in PySCF, 2 runs (3 to 9 atoms): 17 to 411 s each on 4 vCPUs (AMD EPYC).", "vibrations by B3LYP-D4 in C-PCM water, in PySCF, 5 runs (2 to 9 atoms): 5 to 226 s each on 4 vCPUs (AMD EPYC).", "def2-TZVPD single points in PySCF, in four functionals in SMD water, and in ωB97M-V also in C-PCM and a vacuum, 11 runs (2 to 9 atoms): 5 to 523 s each on 4 vCPUs (AMD EPYC, Intel Xeon).", "a search of outer waters by a learned potential (OrbMol-v2, with a cheap continuum), 3 runs (43 to 45 atoms): 353 to 729 s each on 32 vCPUs (AMD EPYC, Intel Xeon).", "relaxation with outer waters by B3LYP-D4 in C-PCM water, in PySCF, 6 runs (43 to 45 atoms): 1,058 to 5,750 s each on 16 vCPUs (AMD EPYC, Intel Xeon).", "a search of outer waters by a learned potential (OrbMol-v2, with a cheap continuum), with a closed-shell stand-in for the centre, 3 runs (43 to 45 atoms): 831 to 1,022 s each on 32 vCPUs (AMD EPYC).", "def2-TZVPD single points in PySCF, in three functionals in SMD water, 3 runs (43 to 45 atoms): 875 to 1,473 s each on 16 vCPUs (AMD EPYC, Intel Xeon).", "vibrations with outer waters by B3LYP-D4 in C-PCM water, in PySCF, 3 runs (43 to 45 atoms): 1,199 to 1,995 s each on 32 vCPUs (AMD EPYC, Intel Xeon).", "relaxation by B3LYP-D4 in C-PCM water, in PySCF (2 atoms): 17 s on 4 vCPUs (AMD EPYC)."]}